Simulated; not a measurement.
{"formula": "SrHgPb", "space_group": "P6_3mc", "property": "optical response and colour of a metal", "method": {"name": "r²SCAN", "program": "dft", "known_error": "In our tests on 21 metals, its reflectance near 633 nm missed the measured one by 4 percentage points in the median, but by 19 to 28 in copper, TiN and AuAl₂, and in an earlier test by 38 in VN."}, "notes": ["The spectrum is that of independent particles, without local fields or spin–orbit coupling. The free electrons' damping isn't calculated, but taken as 0.1 eV. The transitions between bands are smeared by 0.1 eV, and their lifetimes, which would smooth peaks and dips, are left out.", "A reflectance is a flat surface's at normal incidence, and the colour is that of its mirror reflection in daylight. They and ε are means over polarisations. The film is free-standing and has that mean ε, and the sunlight is AM1.5G. The sphere is far smaller than the wavelength, and a value for a range is a mean over photon energy.", "The lowest plasmon is taken as the first energy at which ε₁ rises through zero with an ε₂ under 2, or under 5 if that zero is sharp. The strongest peak of energy loss can lie far higher. Over 8 eV ε₁ often grazes zero, so the plasmon can be many eV wide, and another zero could have counted. Its energy hasn't been tested against measurement."], "caution": "The crystal's structure or ground state is in some doubt; see the notes after the results.", "values": {"unscreened_plasma_energy_of_free_electrons_eV": 1.88, "least_unscreened_plasma_energy_over_polarisations_eV": 1.64, "polarisation_of_plasmon_and_onset": "across c", "lowest_plasmon_eV": 9.68, "interband_onset_eV": null, "reflectance_percent": {"450 nm": 62, "550 nm": 67, "633 nm": 63, "650 nm": 62}, "permittivity_at_633_nm": {"ε1": 1.7, "ε2": 37}, "interband_ε2": {"0.5 eV": 17, "0.75 eV": 19, "1 eV": 19, "1.25 eV": 22, "1.5 eV": 31, "2 eV": 37, "3 eV": 11, "5 eV": 4.6}, "colour_CIELAB": {"L*": 85, "a*": -3, "b*": 2, "C*": 3}, "sunlight_absorbed_by_an_opaque_piece_percent": 42, "daylight_through_a_10_nm_film_percent": 14, "width_of_hyperbolic_range_eV": 0.0, "absorption_of_a_small_sphere_in_water_um2_per_um3": {"400 to 700 nm": 14, "700 to 1350 nm": 2.6}, "mean_interband_ε2_from_800_to_2500_nm": 21}, "structure": {"cell": {"a": 5.047, "c": 8.3}, "sites": [["Sr", "2a", 0, 0, 0], ["Hg", "2b", "1/3", "2/3", 0.1933], ["Pb", "2b", "1/3", "2/3", 0.7864]], "relaxed_in": "r²SCAN", "starting_structure": "a calculated one from the Materials Project"}, "ground_state": {"method": "r²SCAN", "program": "dft", "energy_above_hull_meV_per_atom": 0, "magnetic_order": "none"}, "notes_on_the_results": {"notes": ["The free electrons' plasma energy is 1.88 eV (2.0 across c and 1.6 along c). The plasmon is given for light polarised across c, where the crystal conducts best. That polarisation's ε₁ first rises through zero at 0.40 eV, but with an ε₂ of 20 that is too damped to count as a plasmon. The lowest zero that is sharp, or has little loss, is the plasmon at 9.68 eV.", "Up to 8 eV, the mean ε₂ of the transitions between bands has a local peak of 39 at 1.8 eV. For light polarised across c, the ε₂ of the transitions between bands is already over 1 at 0.3 eV, the lowest energy that is looked at, so no onset is given. A clear window, in which it stays under 1 just above the plasmon, is looked for only where the plasmon lies under 5 eV.", "At 633 nm, by axis, ε is 5.8 + 39i across c and −6.6 + 35i along c. Depending on the polarisation, it reflects 62% across c and 66% along c, a contrast of 4 points.", "The absorption of a small sphere of it in water has no strong, clear peak between 0.5 and 5 eV, but rises to 106 μm² per μm³ by 5 eV. The sphere's plasmon needs ε₁ near −3.5 and a small ε₂.", "From 1.86 eV to 2.07 eV, ε₁ is negative for one polarisation and positive for another, and that is the widest of several such stretches. But to count as hyperbolic it has to be larger in size than ε₂ in both, and no such range is 0.05 eV wide. Within that stretch it comes nearest at 1.95 eV, where ε is 6.0 + 39i across c and −5.9 + 35i along c.", "The remaining notes are on the crystal's structure and ground state.", "Learned potentials relaxed some other structures of this formula and put them higher, and DFT didn't calculate them, so one may still be lower.", "Spin–orbit coupling takes the ground state's density of states at the Fermi level from 0.12 to 0.16 per eV per atom."]}, "run_times": {"this_property": ["r²SCAN single point with independent-particle optics (6 atoms, 486 k-points, 60 empty bands): 34 min on 4 vCPUs (AMD EPYC)."]}}